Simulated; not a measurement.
{"formula": "Cs3SnCl7", "space_group": "P4/mbm", "property": "orbital make-up of the electronic states", "method": {"name": "r²SCAN+rVV10, with Löwdin's projections of the states", "program": "our DFT code", "known_error": "In our tests on 61 crystals, our DFT code and VASP agreed within 0.05 eV on a centre and 1 point on a share nine times in ten, but another choice of orbitals often changes a share by 10 to 60% of itself, and typically moves a centre by 0.1 eV, or by 0.3 for an early metal's d and 0.7 for a metal's p."}, "notes": ["Our DFT code projects the states on free atoms' orbitals, made orthogonal by Löwdin's method, and our own script averages over energy, so counts and shares are approximate.", "A shell's centre is the mean energy of the middle 80% of its filled states, over all its element's atoms, and its marks are the means around their 10% and 90% points. Its count includes its share of the bonds, so a formally empty shell has one too.", "Energies are from the valence-band top, and states are counted down to −17 eV. A shell may have gaps between its marks, so its centre is a mean and needn't be a level. Weight in a distant band can pull a mark far out, and the centre too.", "The shares of the highest filled and the lowest empty state are means over any states that are degenerate with them. Those within 0.3 eV can differ, since a flatter band nearby can outweigh that state.", "The rest of the states lies in shells that aren't named, such as most elements' outer s, or in no orbital, as between the atoms. Most metals' empty p shells aren't projected on, so their neighbours' counts and shares take in part of that weight.", "The empty d shell of Cs isn't projected on, so the other atoms' shares take in part of that weight.", "These states are calculated without spin–orbit coupling, which would split Cs 5p and Sn 5p.", "The remaining notes are on the crystal's structure and ground state.", "The gap of a halide in r²SCAN+rVV10 is typically 25 to 35% too narrow, by our tests."], "structure": {"cell": {"a": 10.014, "c": 7.246}, "sites": [["Cs", "2a", 0, 0, 0], ["Cs", "4h", 0.1774, 0.6774, 0.5], ["Sn", "2d", 0, 0.5, 0], ["Cl", "2b", 0, 0, 0.5], ["Cl", "4g", 0.1713, 0.6713, 0], ["Cl", "8k", 0.3792, 0.8792, 0.2414]], "relaxed_in": "r²SCAN+rVV10", "starting_structure": "a calculated one from the Alexandria database"}, "values": {"filled_shells": {"Cs 5p": {"electrons_per_atom": 6.0, "centre_eV": -6.38, "lower_mark_eV": -6.6, "upper_mark_eV": -6.0}, "Sn 5s": {"electrons_per_atom": 1.0, "centre_eV": -8.48, "lower_mark_eV": -15.2, "upper_mark_eV": -6.2}, "Sn 5p": {"electrons_per_atom": 1.8, "centre_eV": null, "lower_mark_eV": null, "upper_mark_eV": -3.7}, "Cl 3p": {"electrons_per_atom": 5.6, "centre_eV": -1.71, "lower_mark_eV": -3.9, "upper_mark_eV": -0.3}}, "shares_within_0.3_eV_of_the_valence_band_top_percent": {"Cl 3p": 96, "the rest": 4}, "shares_within_0.3_eV_of_the_conduction_band_bottom_percent": {"Cl 3p": 48, "Sn 5s": 42, "the rest": 10}, "shares_of_the_highest_filled_state_percent": {"Cl 3p": 97, "the rest": 3}, "shares_of_the_lowest_empty_state_percent": {"Cl 3p": 47, "Sn 5s": 43, "the rest": 10}}, "ground_state": {"method": "r²SCAN+rVV10", "program": "our DFT code", "energy_above_hull_meV_per_atom": 41, "magnetic_order": "none"}, "notes_on_the_results": {"notes": ["Part of Sn 5p lies far down, among the s bands, which pull its lower mark down to −14.5 eV, and can pull its centre too, which comes out at −7.54 eV, so neither is given as a value.", "The highest energy at which Cs 5p holds most of the states is −6.00 eV, and the next band begins 2.00 eV above that."]}, "run_times": {"this_property": ["Our DFT code, r²SCAN+rVV10 single point with density of states (22 atoms, 36 k-points, 288-point k-mesh for the density of states): 44 s on 16 vCPUs (Intel Xeon)."]}}